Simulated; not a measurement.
{"formula": "Ag2CdSnS4", "space_group": "Pmn2_1", "property": "piezoelectric response", "method": {"name": "r²SCAN+rVV10, from the Berry phases and stresses of strained cells, the Born charges and the vibrations at Γ, at 0 K, with the response to a field in r²SCAN", "program": "dft", "known_error": "In our tests of r²SCAN on three crystals like wurtzite, d₃₃ was 2 to 20% from the measured one, and a soft crystal's coefficients, or those whose electrons' and atoms' parts largely cancel, can be much further off."}, "notes": ["The coefficients are the independent ones of one domain, in Voigt's notation, with x along a and y in the plane of a and b. e is for a held strain, and d for a free crystal. Both change sign in the inverted crystal.", "The values leave out spin–orbit coupling.", "The remaining notes are on the crystal's structure and ground state.", "r²SCAN+rVV10 puts Cu's and Ag's filled d levels too high, so such a compound's gap is typically 0.6 to 1.1 eV too narrow, and can close."], "values": {"largest_longitudinal_e_C_per_m2": 0.48, "largest_longitudinal_d_pC_per_N": 11.6, "largest_shear_d_pC_per_N": 21.4, "size_of_hydrostatic_d_pC_per_N": 1.1, "largest_longitudinal_g_mV_m_per_N": 124, "largest_thickness_coupling_k2_percent": 2.8, "largest_shear_thickness_coupling_k2_percent": 7.7, "largest_clamped_film_e31f_C_per_m2": 0.53, "largest_harvesting_figure_GPa": 3.2, "e_C_per_m2": {"e15": -0.2, "e24": -0.23, "e31": -0.2, "e32": -0.27, "e33": 0.48}, "d_pC_per_N": {"d15": -18.8, "d24": -21.4, "d31": -3.6, "d32": -9.1, "d33": 11.6}, "elastic_constants_GPa": {"C11": 76.4, "C12": 48.1, "C13": 44.1, "C22": 75.6, "C23": 51.1, "C33": 95.2, "C44": 10.7, "C55": 10.7, "C66": 10.0}}, "structure": {"cell": {"a": 7.993, "b": 7.169, "c": 6.752}, "sites": [["Ag", "4b", 0.2461, 0.1727, 0], ["Cd", "2a", 0, 0.3463, 0.4821], ["Sn", "2a", 0, 0.6691, 0.9857], ["S", "2a", 0, 0.3555, 0.8596], ["S", "2a", 0, 0.6725, 0.3424], ["S", "4b", 0.2433, 0.838, 0.8715]], "relaxed_in": "r²SCAN+rVV10", "starting_structure": "a calculated one from the Open Quantum Materials Database"}, "ground_state": {"method": "r²SCAN+rVV10", "program": "dft", "energy_above_hull_meV_per_atom": 8, "magnetic_order": "none"}, "notes_on_the_results": {"notes": ["The longitudinal e is largest in size along c, at +0.48 C/m². Of that, −0.57 comes from the electrons with the atoms held, and +1.05 from the atoms' shifts.", "A plate's most nearly longitudinal thickness vibration has a coupling k² of up to 2.8%, with the plate's normal along c. Along it, the static permittivity with the cell held is 9.6, and the stiffness against stretching is 95 GPa. A shear thickness vibration's k² is up to 7.7%, with the normal along (x, y, z) = (0.00, 0.52, 0.85). Its motion is along (x, y, z) = (0.00, 0.90, −0.43), with an e of 0.32 C/m² in size and a stiffness at zero field of 15.1 GPa. The static permittivity along that normal is 9.4.", "In a film that its substrate holds in the plane, the transverse coefficient e₃₁,f, which is the charge on its faces for a stretch in the plane, is up to 0.53 C/m² in size, with the film's normal along c. With that normal, e₃₁,f is −0.53 C/m² for a stretch along (x, y, z) = (0.00, 1.00, 0.00), against −0.42 for one across that. Of the −0.53, +0.67 comes from the electrons with the atoms held, and −1.20 from the atoms' shifts, to which the vibration at 216 cm⁻¹ (84% S, by kinetic energy) gives −0.71. The harvesting figure e₃₁,f²/ε is up to 3.2 GPa, with the normal along c, where the film's relative permittivity is 9.9.", "In size, the largest longitudinal d is 11.6 pC/N, along c. The largest voltage coefficient g of a plate with electrodes on its faces, which is d over the free crystal's permittivity, both along its normal, is 124 mV m/N, along c. The largest shear coefficient of any cut is 21.4 pC/N in size, with the field along b, and the shear in a plane that contains the field. The hydrostatic coefficient, which is the polarisation that an equal pressure on all sides gives, is 1.1 pC/N in size. For a field along the polar axis, in whichever sense gives the larger result, the least of the three principal strain coefficients is −9.1 pC/N."]}, "run_times": {"this_property": ["r²SCAN+rVV10 finite-difference Γ-point phonons with their ground state (16 atoms, 96 k-points): 4.5 min on 16 vCPUs (AMD EPYC).", "r²SCAN DFPT permittivity and Born charges with their ground state (16 atoms, 96 k-points, further k-points of its own for the field's response): 2.0 min on 16 vCPUs (AMD EPYC).", "r²SCAN+rVV10 single point with Berry-phase polarisation, 7 runs (16 atoms, 294 k-points): 24 to 71 s each on 16 vCPUs (AMD EPYC), summing to 4.4 min.", "Together these used 2.9 vCPU-hours."]}}